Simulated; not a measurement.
{"formula": "Ag4SiS4", "space_group": "C2", "property": "second-order optical susceptibility", "method": {"name": "r²SCAN perturbation theory to third order, for the electrons at low frequency with the ions held", "program": "The DFT code, with our own scripts for the figures over directions", "known_error": "In our tests on CdTe, ZnGeP₂, GaAs and ZnO, whose gaps in r²SCAN are under 1.5 eV, the largest entries were 1.2, 1.2, 1.35 and 3.2 times those measured with infrared light (ZnO's by Zu et al., arXiv:2304.14532), and a smaller entry was far rougher."}, "notes": ["The response has local fields but no excitons, and keeps r²SCAN's own gap, which is about 0.8 eV on its k-mesh, though a mesh can miss the band edges.", "d is half of χ⁽²⁾, in Voigt's notation with x along a, y along b and z normal to both. Symmetry, and Kleinman's at low frequency, gives the entries that aren't listed, and all change sign in the inverted crystal.", "A powder's d is Kurtz and Perry's root mean square over orientations, which ignores phase matching. The largest d is a size, without its sign.", "The remaining notes are on the crystal's structure and ground state.", "r²SCAN puts Cu's and Ag's filled d levels too high, so such a compound's gap is typically 0.6 to 1.1 eV too narrow, and can close."], "caution": "Some of these results are doubtful; see the notes after them.", "structure": {"cell": {"a": 11.273, "b": 6.358, "c": 6.04, "beta": 121.05}, "sites": [["Ag", "2a", 0, 0, 0], ["Ag", "2b", 0, 0.4068, 0.5], ["Ag", "4c", 0.1456, 0.0233, 0.6143], ["Si", "2a", 0, 0.5085, 0], ["S", "4c", 0.1264, 0.6902, 0.3415], ["S", "4c", 0.1464, 0.3121, 0.9682]], "relaxed_in": "r²SCAN", "starting_structure": "a calculated one from the Alexandria database"}, "values": {"powder_d_pm_per_V": 45.3, "largest_d_with_pump_and_harmonic_polarised_alike_pm_per_V": 67.3, "light_polarised_for_that_d": "at θ = 85° from z and φ = 143° from x", "d_pm_per_V": {"d16": -54.6, "d23": 48.3, "d22": -12.4, "d14": 12.3}, "refractive_indices_for_light_polarised": {"at θ = 75° from z and φ = 0° from x": 2.514, "at θ = 15° from z and φ = 180° from x": 2.778, "along b": 2.833}, "miller_ratio_pm_per_V": 0.176}, "ground_state": {"method": "r²SCAN", "program": "dft", "energy_above_hull_meV_per_atom": 87, "magnetic_order": "none"}, "notes_on_the_results": {"notes": ["Miller's ratio is the powder's d over the cube of the mean linear susceptibility. The run bounds its own numerical error at 0.15 pm/V in an entry of d.", "A vibration at Γ is imaginary, at 49i cm⁻¹, so in r²SCAN the crystal would distort, unless zero-point motion or heat holds it. The values are for the structure as it stands."]}, "run_times": {"this_property": ["r²SCAN DFPT Raman tensors and χ⁽²⁾ with their ground state (9 atoms, 4×4×4 k-mesh, 8×8×8 k-mesh for the density and further k-points of its own for the field's response): 9.8 min on 16 vCPUs (Intel Xeon)."]}}